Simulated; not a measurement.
{"formula": "Sr2AgN", "space_group": "R-3m", "property": "band gap under pressure", "method": {"name": "r²SCAN+rVV10, from cells of slightly less and more volume with the shape and atoms relaxed, at 0 K", "program": "dft", "known_error": "In our tests of r²SCAN on nine mostly stiff crystals without moments, the gap's dE/d ln V was on average 1.0 eV from the measured one and its dE/dP 7 meV per GPa, though a soft crystal's error per GPa can be many times that."}, "caution": "Some of these results are doubtful; see the notes after them.", "values": {"gap_slope_with_pressure_meV_per_GPa": 9.9, "gap_slope_with_log_volume_eV": -0.41, "least_direct_gap_slope_with_log_volume_eV": 2.71, "hydrostatic_bulk_modulus_GPa": 41.8}, "structure": {"cell": {"a": 3.841, "c": 23.003}, "sites": [["Sr", "6c", 0, 0, 0.2256], ["Ag", "3a", 0, 0, 0], ["N", "3b", 0, 0, 0.5]], "relaxed_in": "r²SCAN+rVV10", "starting_structure": "a calculated one from the Alexandria database"}, "ground_state": {"method": "r²SCAN+rVV10", "program": "dft", "energy_above_hull_meV_per_atom": 64, "band_gap_eV": 0.26, "magnetic_order": "none"}, "notes_on_the_results": {"notes": ["With 1% less and more volume (steps of 0.01 in ln V), and the shape and atoms relaxed, the pressure changes by +0.43 and −0.41 GPa, which is a bulk modulus of 41.8 GPa. Each 1% of volume changes a by 0.34% and c by 0.33%.", "The r²SCAN+rVV10 gap changes by +4 meV when squeezed and by −4 meV when stretched, so dE/d ln V is −0.41 eV and dE/dP is 9.9 meV per GPa.", "The least direct gap changes by −27 meV when squeezed and by +27 meV when stretched, so its dE/d ln V is 2.71 eV and its dE/dP is −64.7 meV per GPa.", "A slope of under 1 eV in the volume is within the method's error, so even its sign is unsure.", "The remaining notes are on the crystal's structure and ground state.", "Another structure of this formula, one built by analogy in space group Cmcm, lies 50 meV per atom below the crystal.", "In r²SCAN+rVV10, a gap as narrow as this crystal's is often half the real one, or less."]}, "run_times": {"this_property": ["r²SCAN+rVV10 relaxation in a fixed cell, 5 runs (4 atoms, 400 k-points): from 6 s (1 step) to 16 s (2 steps) on 4 vCPUs (Intel Xeon), summing to 44 s.", "r²SCAN+rVV10 single point with band energies, 3 runs (4 atoms, 256 k-points): from 6 s (bands at 152 k-points) to 7 s (bands at 156 k-points) on 4 vCPUs (Intel Xeon), summing to 20 s.", "Together these used 4.3 vCPU-minutes."]}}